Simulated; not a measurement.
{"formula": "TaNb14Rh", "space_group": "P4/mmm", "property": "optical response and colour of a metal", "method": {"name": "r²SCAN", "program": "dft", "known_error": "In our tests on 21 metals, its reflectance near 633 nm missed the measured one by 4 percentage points in the median, but by 19 to 28 in copper, TiN and AuAl₂, and in an earlier test by 38 in VN."}, "notes": ["The spectrum is that of independent particles, without local fields or spin–orbit coupling. The free electrons' damping isn't calculated, but taken as 0.1 eV. The transitions between bands are smeared by 0.1 eV, and their lifetimes, which would smooth peaks and dips, are left out.", "A reflectance is a flat surface's at normal incidence, and the colour is that of its mirror reflection in daylight. They and ε are means over polarisations. The film is free-standing and has that mean ε, and the sunlight is AM1.5G. The sphere is far smaller than the wavelength, and a value for a range is a mean over photon energy.", "The lowest plasmon is taken as the first energy at which ε₁ rises through zero with an ε₂ under 2, or under 5 if that zero is sharp. The strongest peak of energy loss can lie far higher. Over 8 eV ε₁ often grazes zero, so the plasmon can be many eV wide, and another zero could have counted. Its energy hasn't been tested against measurement."], "structure": {"cell": {"a": 6.567, "c": 6.558}, "sites": [["Ta", "1a", 0, 0, 0], ["Nb", "1b", 0, 0, 0.5], ["Nb", "1d", 0.5, 0.5, 0.5], ["Nb", "2e", 0, 0.5, 0.5], ["Nb", "2f", 0, 0.5, 0], ["Nb", "8r", 0.2518, 0.2518, 0.2486], ["Rh", "1c", 0.5, 0.5, 0]], "relaxed_in": "r²SCAN", "starting_structure": "a guess, made by putting other elements into another crystal's structure, and relaxing or resizing it with learned potentials"}, "values": {"unscreened_plasma_energy_of_free_electrons_eV": 6.8, "polarisation_of_plasmon_and_onset": "none, as they are those of the mean ε", "lowest_plasmon_eV": 10.54, "interband_onset_eV": null, "reflectance_percent": {"450 nm": 59, "550 nm": 62, "633 nm": 64, "650 nm": 64}, "permittivity_at_633_nm": {"ε1": -8.2, "ε2": 27}, "interband_ε2": {"0.5 eV": 75, "0.75 eV": 42, "1 eV": 27, "1.25 eV": 29, "1.5 eV": 31, "2 eV": 26, "3 eV": 17, "5 eV": 17}, "plasmonic_quality_−ε1/ε2_at_633_nm": 0.31, "colour_CIELAB": {"L*": 83, "a*": 2, "b*": 3, "C*": 4}, "sunlight_absorbed_by_an_opaque_piece_percent": 31, "daylight_through_a_10_nm_film_percent": 18, "width_of_hyperbolic_range_eV": 0.0, "absorption_of_a_small_sphere_in_water_um2_per_um3": {"400 to 700 nm": 12, "700 to 1350 nm": 3.7}, "mean_interband_ε2_from_800_to_2500_nm": 37}, "ground_state": {"method": "r²SCAN", "program": "dft", "energy_above_hull_meV_per_atom": 1, "magnetic_order": "none"}, "notes_on_the_results": {"notes": ["The mean ε₁ first rises through zero at 4.26 eV, but with an ε₂ of 15 that is too damped to count as a plasmon. The lowest zero that is sharp, or has little loss, is the plasmon at 10.54 eV.", "Up to 8 eV, the mean ε₂ of the transitions between bands has a local peak of 22 at 4.7 eV. It is already over 1 at 0.3 eV, the lowest energy that is looked at, so no onset is given. A clear window, in which it stays under 1 just above the plasmon, is looked for only where the plasmon lies under 5 eV.", "Between 0.5 and 5 eV, a small sphere of it in water absorbs with its most prominent peak at 4.24 eV, where its cross-section for each volume is 29 μm² per μm³ and ε is −0.40 + 15i for the polarisation that absorbs most. The sphere's plasmon needs ε₁ near −3.5 and a small ε₂."]}, "run_times": {"this_property": ["r²SCAN single point with independent-particle optics (16 atoms, 200 k-points, 100-point k-mesh for the optics, 275 bands, k·p interpolation between the k-points): 2.7 min on 4 vCPUs (AMD EPYC)."]}}